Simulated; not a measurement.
{"formula": "NaGaP", "space_group": "C2/m", "property": "effective masses", "method": {"name": "r²SCAN without spin–orbit coupling or phonons, as the bare bands' conductivity masses, averaged over each edge's carriers at 300 K", "program": "The DFT code and BoltzTraP2 26.3.1", "known_error": "In our tests against HSE06 with spin–orbit coupling, r²SCAN's mean masses were 8% off for the electrons of 12 semiconductors and 13% off for the holes of nine, which were mostly too light."}, "notes": ["A carrier's mass is the harmonic mean over directions.", "The distance to the next band is the least at one k-point, among the states within 0.1 eV of the edge.", "Coordinates of k are in the reciprocal axes of the conventional cell."], "values": {"electron_mass_mₑ": 0.23, "electron_masses_by_direction_mₑ": {"along b": 0.15, "at 2° from a": 0.22, "at 2° from the normal to the ab plane": 0.5}, "electron_density_of_states_mass_mₑ": 0.4, "effective_density_of_conduction_states_at_300_K_per_cm3": 6.2e+18, "conduction_bottom_at": "near k = (0.55, 0, −0.13)", "distance_to_the_next_conduction_band_eV": 0.63, "hole_mass_mₑ": 0.65, "hole_masses_by_direction_mₑ": {"at 22° from [10−1]": 0.34, "along b": 0.95, "at 4° from [101]": 1.6}, "hole_density_of_states_mass_mₑ": 1.2, "effective_density_of_valence_states_at_300_K_per_cm3": 3.5e+19, "valence_top_at": "near k = (1, 0.08, 0)", "distance_to_the_next_valence_band_eV": 0.82}, "structure": {"cell": {"a": 9.583, "b": 3.865, "c": 7.024, "beta": 100.09}, "sites": [["Na", "4i", 0.125, 0, 0.3443], ["Ga", "4i", 0.3812, 0, 0.0511], ["P", "4i", 0.1783, 0, 0.7708]], "relaxed_in": "r²SCAN", "starting_structure": "a calculated one from the Alexandria database"}, "ground_state": {"method": "r²SCAN", "program": "dft", "energy_above_hull_meV_per_atom": 0, "magnetic_order": "none"}, "notes_on_the_results": {"notes": ["The remaining notes are on the crystal's structure and ground state.", "At its size, the gap in r²SCAN is typically 20 to 40% too narrow, by our tests, and can be under half the real one."]}, "run_times": {"this_property": ["r²SCAN single point with band energies, 2 runs (6 atoms, 200 k-points): 9 s (bands at 2 k-points) and 18 s (bands at 128 k-points) on 4 vCPUs (Intel Xeon).", "r²SCAN single point with band energies, 4 runs (6 atoms, 200 k-points): from 3 s (bands at 251 k-points) to 7 s (bands at 320 k-points) on 16 vCPUs, summing to 23 s.", "BoltzTraP2, band interpolation and Boltzmann transport (6 atoms, 3 bands, 627 irreducible k-points): 10 s on 4 vCPUs (AMD EPYC).", "Together these used 8.6 vCPU-minutes."]}}